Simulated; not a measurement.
{"title": "Co-reactant's ligand exchange, on α-cristobalite SiO₂(101) with 4.9 single silanols per nm²: first BCl₃ binds at O–H and loses Cl as HCl; and in this step H₂O replaces the grafted group's Cl with OH, releasing HCl, helped by one H₂O from the gas, which passes the proton on", "sort": "co-reactant's ligand exchange", "process": "Steps of this sort occur in a co-reactant's half-cycle of atomic layer deposition. These molecules and this surface are one of many combinations that were calculated for comparison, and need not be a working process.", "equation": "O–BCl₂* + H₂O + H₂O → O–BCl(OH)* + HCl + H₂O", "notation": "A star marks what is bound to the surface. The atoms before a grafted atom count the surface's hydrogens that its ligands have taken, and it may be bonded to more. Energies from the gas include the helping molecule's own adsorption.", "surface": "α-cristobalite SiO₂(101) with 4.9 single silanols per nm², carrying the product of O–H* + BCl₃ → O–BCl₂* + HCl. Its B atom is bonded to one O of the face's own", "molecules": ["BCl₃, boron trichloride", "H₂O, water", "HCl, hydrogen chloride"], "series": [{"series": "on α-cristobalite SiO₂(101) with 4.9 single silanols per nm²: first MCl₃ binds at O–H and loses Cl as HCl; and in this step H₂O replaces the grafted group's Cl with OH, releasing HCl, helped by one H₂O from the gas, which passes the proton on", "what_changes": "the central atom M", "here": "B"}, {"series": "on α-cristobalite SiO₂(101) with 4.9 single silanols per nm²: first BL₃ binds at O–H and loses L as HL; and in this step H₂O replaces the grafted group's L with OH, releasing HL, helped by one H₂O from the gas, which passes the proton on", "what_changes": "the ligand L", "here": "Cl"}, {"series": "on α-cristobalite SiO₂(101) with 4.9 single silanols per nm²: first BCl₃ binds at O–H and loses Cl as HCl; and in this step H₂O replaces the grafted group's Cl with OH, releasing HCl, with or without a helper, whose own adsorption counts in energies from the gas", "what_changes": "the helping molecule", "here": "one H₂O from the gas, which passes the proton on"}], "method": {"slab": "The slab was cut from the bulk crystal, with two sheets of tetrahedra. Its lowest layers are held at the bulk's places, and their cut bonds are capped with H. Its top was annealed with the learned potential PET-MAD-S 1.6, and r²SCAN+rVV10 then chose among several forms. The cell has r²SCAN+rVV10's own lattice constants. For this record DFT relaxed all but the 40 held atoms of the slab's 114 (BSi₃₂H₁₅O₆₄Cl₂), in a periodic cell of 12.86 by 12.86 Å at 99° (1.63 nm²) that is 22.5 Å high.", "dft": "Plane-wave PAW DFT in our DFT code, with a cutoff of 540 eV (around which the plane waves fade out), the Γ point alone, Gaussian smearing of 0.01 eV and a dipole correction. Each gas is one molecule in a box, at the same cutoff. Structures were converged on r²SCAN+rVV10's own forces, to 0.03 eV/Å unless a doubt says otherwise, by our optimiser, in which a learned potential only chooses the next point. Each energy is then a single point with a search for lower electronic states, magnetic ones included. The values in HSE06-D3(BJ), rev-vdW-DF2, RPBE and ωB97M-V are such single points on r²SCAN+rVV10's structures, and not those methods' own minima or saddles. RPBE has no dispersion term, so can put a state that dispersion binds, as it does a large adsorbed molecule, far too high.", "search": "Paths were searched with the potential PET-MAD (PET-MAD-S 1.6, learned from r²SCAN without spin), with D3(BJ) added. From 2 choices of reacting atoms it relaxed 224 poses with the bonds half made, tried to climb from 33 of them to saddles, and drove the bonds from 20 other starts, and found 41 paths, repeats included. A second learned potential made 181 further searches for saddles and relaxed 200 poses of the adsorbed gas. The path that is given began as the second potential's proposal. 8 of the lowest paths were then tried in DFT. The record gives one that runs downhill from the gas if there is one, and otherwise the lowest, preferring those without side reactions. Each saddle has a negative curvature in DFT, and was followed down on both sides. A lower path, or another reaction altogether, may exist. Any barrier between the gas and the path's start wasn't searched for in DFT.", "clusters": "A value “on a cluster” is the slab's in ωB97M-V, plus the named method's less ωB97M-V's on H5BCl2O3, which is cut from each structure around the reacting atoms, with H on its 1 cut bonds. A gas is its own cluster. Those runs are our DFT code's, all-electron and scalar-relativistic, with the functionals in x2c-TZVPPall with added diffuse functions, and with no counterpoise correction. CCSD(T) is on restricted Hartree–Fock orbitals, with a frozen core and frozen natural orbitals, in x2c-TZVPPall, and MP2 adds the step to x2c-QZVPPall with diffuse functions, without extrapolating. Whatever the cluster leaves out, such as most of a molecule's binding by dispersion, stays the hybrid's. As a test of the cut, the change from r²SCAN+rVV10 to ωB97M-V in the barrier differs by 0.02 eV between cluster and slab, or 9% of that value.", "zero_point_terms": "They are harmonic, from the vibrations of 10 atoms at and around the reacting bonds, with all the others held. Each is for r²SCAN+rVV10's own states, and needn't suit a method whose value is between others.", "warnings": "The optimiser's points go through the program's interface for dynamics, which can warn of a trajectory's energy whenever the search jumps to an unrelated structure. A real change of electronic state at a given structure shows against its single point, and is then listed as a doubt."}, "known_errors": ["This sort of step missed our check against measurements. Against 4 measured apparent activation energies, of silanes with silica's OH and of water with Al–CH₃, with zero-point terms added, r²SCAN+rVV10 was off by 0.27 eV on average (31% of their mean size), and too low in 2. On the same structures the error was 0.26 eV (30%) in HSE06-D3(BJ), 0.28 eV (33%) in rev-vdW-DF2, 0.48 eV (56%) in RPBE. Of 5 differences over 0.3 eV between those cases, r²SCAN+rVV10 had the right sign in 3, and was off by 0.45 eV (55%) on average. One reference was measured in supercritical CO₂, and one is our slope through two measured rates. No barrier of a metal precursor, or on a nitride, was checked. As a rough test of energies, one molecule's ligand exchanges in r²SCAN+rVV10 released this share of a whole cycle's measured heat, which includes the film's condensation: 72% for Al₂O₃.", "In 97 random steps of this kind, searched with one potential, a second search with twice the tries found a path more than 0.1 eV lower, or one with no barrier, in 16, where barriers averaged 0.9 eV. Three slower ones hadn't ended, and neither search can find a mechanism that wasn't among its routes.", "On our structures, mostly of non-metals, VASP's single points repeated 133 of r²SCAN+rVV10's barriers to 0.008 eV on average (1% of their mean size), and 159 reaction energies to 0.012 eV (1%). A finer k-mesh moved such values by under 0.01 eV on average (under 1%), and by 0.17 eV at most.", "Energies are electronic ones, extrapolated to no smearing, with no zero-point, thermal or entropy terms and no spin–orbit coupling. They hold for this slab and coverage, and the slab's size wasn't varied for this case."], "reacting_bonds": {"site_and_mechanism": "at the grafted B, with H₂O passing the proton on", "bonds_to_form": ["H116–O118", "H119–Cl113", "B112–O115"], "bonds_to_break": ["O118–H119", "O115–H116"], "bonds_free_to_break_or_stay": ["B112–Cl113"]}, "outcome": "One saddle was found on the path. The path's largest rise is from the adsorbed complex to the products apart.", "values": [{"quantity": "barrier", "definition": "The energy of the saddle less that of the adsorbed complex. The path itself starts 0.14 eV above the latter, and no barrier between those two was calculated.", "eV": {"r²SCAN+rVV10": 0.28, "CCSD(T) on a cluster": 0.37, "HSE06-D3(BJ)": 0.3, "rev-vdW-DF2": 0.26, "RPBE": 0.2, "ωB97M-V": 0.33}, "agreement": "The slab's 4 methods with dispersion span 0.07 eV, or 25% of r²SCAN+rVV10's value.", "zero_point_term_to_add_eV": {"r²SCAN+rVV10": -0.05}}, {"quantity": "saddle's energy from the gas", "definition": "The energy of the saddle less that of the reactants apart. It's negative where the saddle lies below the gas's level.", "eV": {"r²SCAN+rVV10": -1.47, "CCSD(T) on a cluster": -1.14, "HSE06-D3(BJ)": -1.36, "rev-vdW-DF2": -1.31, "RPBE": -0.57, "ωB97M-V": -1.26}, "agreement": "The slab's 4 methods with dispersion agree on the sign, and span 0.21 eV, or 14% of r²SCAN+rVV10's value. RPBE, without dispersion, has the same sign as r²SCAN+rVV10.", "zero_point_term_to_add_eV": {"r²SCAN+rVV10": 0.18}}, {"quantity": "reverse barrier", "definition": "The energy of the saddle less that of the path's end.", "eV": {"r²SCAN+rVV10": 0.1, "CCSD(T) on a cluster": 0.17, "HSE06-D3(BJ)": 0.11, "rev-vdW-DF2": 0.11, "RPBE": 0.3, "ωB97M-V": 0.12}, "agreement": "The slab's 4 methods with dispersion span 0.02 eV.", "zero_point_term_to_add_eV": {"r²SCAN+rVV10": 0.05}}, {"quantity": "largest rise", "definition": "Each method's own largest rise from one state to a later one, between the reactants and the products, among the states that it calculated. In r²SCAN+rVV10 it's from the adsorbed complex to the products apart.", "eV": {"r²SCAN+rVV10": 1.23, "CCSD(T) on a cluster": 1.0, "HSE06-D3(BJ)": 1.19, "rev-vdW-DF2": 1.1, "RPBE": 0.37, "ωB97M-V": 1.08}, "agreement": "The slab's 4 methods with dispersion span 0.15 eV, or 12% of r²SCAN+rVV10's value.", "zero_point_term_to_add_eV": {"r²SCAN+rVV10": -0.24}}, {"quantity": "adsorption energy", "definition": "The energy of the adsorbed complex less that of the reactants apart. It's negative where the gas binds. In that state B112–O115 formed already, though none of the step's bonds has parted. Only places near the reacting sites were searched.", "eV": {"r²SCAN+rVV10": -1.75, "CCSD(T) on a cluster": -1.52, "HSE06-D3(BJ)": -1.66, "rev-vdW-DF2": -1.57, "RPBE": -0.78, "ωB97M-V": -1.59}, "agreement": "The slab's 4 methods with dispersion agree on the sign, and span 0.18 eV, or 10% of r²SCAN+rVV10's value. RPBE, without dispersion, has the same sign as r²SCAN+rVV10.", "zero_point_term_to_add_eV": {"r²SCAN+rVV10": 0.22}}, {"quantity": "reaction energy", "definition": "The energy of the products apart less that of the reactants apart. It's negative where the step releases energy. The surface after was relaxed from this path's end, and may not be in its lowest form.", "eV": {"r²SCAN+rVV10": -0.51, "CCSD(T) on a cluster": -0.52, "HSE06-D3(BJ)": -0.47, "rev-vdW-DF2": -0.47, "RPBE": -0.5, "ωB97M-V": -0.52}, "agreement": "The slab's 4 methods with dispersion agree on the sign, and span 0.05 eV, or 10% of r²SCAN+rVV10's value. RPBE, without dispersion, has the same sign as r²SCAN+rVV10.", "zero_point_term_to_add_eV": {"r²SCAN+rVV10": -0.01}}, {"quantity": "reaction energy to the lowest product found", "definition": "The same equation's energy, to the lowest product of a separate search over sites and conformers, which a learned potential proposed and DFT relaxed. No path to that product was calculated. This case's series take this value. Its route or site, before it relaxed: at the grafted B, with H₂O passing the proton on. In it B112 is bonded to O98, O115 and Cl114; O115 is bonded to H117 and B112.", "eV": {"r²SCAN+rVV10": -0.66, "HSE06-D3(BJ)": -0.61, "rev-vdW-DF2": -0.61, "RPBE": -0.52, "ωB97M-V": -0.65}, "agreement": "The slab's 4 methods with dispersion agree on the sign, and span 0.05 eV, or 8% of r²SCAN+rVV10's value. RPBE, without dispersion, has the same sign as r²SCAN+rVV10."}, {"quantity": "reaction energy before anything leaves", "definition": "The energy of the path's end less that of the reactants apart.", "eV": {"r²SCAN+rVV10": -1.57, "CCSD(T) on a cluster": -1.31, "HSE06-D3(BJ)": -1.47, "rev-vdW-DF2": -1.42, "RPBE": -0.87, "ωB97M-V": -1.38}, "agreement": "The slab's 4 methods with dispersion agree on the sign, and span 0.19 eV, or 12% of r²SCAN+rVV10's value. RPBE, without dispersion, has the same sign as r²SCAN+rVV10.", "zero_point_term_to_add_eV": {"r²SCAN+rVV10": 0.13}}, {"quantity": "desorption energy of what leaves", "definition": "The energy of the products apart less that of the path's end. It includes the surface's relaxation afterwards, and no barrier to it was searched for.", "eV": {"r²SCAN+rVV10": 1.06, "CCSD(T) on a cluster": 0.79, "HSE06-D3(BJ)": 1.0, "rev-vdW-DF2": 0.96, "RPBE": 0.37, "ωB97M-V": 0.86}, "agreement": "The slab's 4 methods with dispersion agree on the sign, and span 0.20 eV, or 19% of r²SCAN+rVV10's value. RPBE, without dispersion, has the same sign as r²SCAN+rVV10.", "zero_point_term_to_add_eV": {"r²SCAN+rVV10": -0.15}}], "rate_constants": {"about": "log₁₀ of rates in s⁻¹ over one saddle at one site, by harmonic transition-state theory. Each takes its method's energies, and r²SCAN+rVV10's quantum vibrations of the atoms that the zero-point terms cover, with those under 50 cm⁻¹ raised to that. The spread is that of the methods with dispersion. It isn't the whole error, since tunnelling, other paths, anharmonic motion and the other atoms' entropy are left out. None is given where a barrier is too low for the theory, or from a molecule that the method binds by under 3kT. They haven't been checked against measurements, and aren't rates of growth or etching.", "tables": [{"of": "From the adsorbed complex over the saddle. The molecule can desorb instead, so this doesn't rank gases by how readily they react. The products lie above this saddle, so the whole step can be far slower.", "rates": [{"celsius": 100, "log10_per_second": {"r²SCAN+rVV10": 9.6, "CCSD(T) on a cluster": 8.3, "HSE06-D3(BJ)": 9.3, "rev-vdW-DF2": 9.9, "RPBE": 10.6, "ωB97M-V": 8.9}, "spread_in_decades": 1.6}, {"celsius": 200, "log10_per_second": {"r²SCAN+rVV10": 10.3, "CCSD(T) on a cluster": 9.3, "HSE06-D3(BJ)": 10.1, "rev-vdW-DF2": 10.5, "RPBE": 11.1, "ωB97M-V": 9.7}, "spread_in_decades": 1.2}, {"celsius": 300, "log10_per_second": {"r²SCAN+rVV10": 10.8, "CCSD(T) on a cluster": 9.9, "HSE06-D3(BJ)": 10.6, "rev-vdW-DF2": 11.0, "RPBE": 11.4, "ωB97M-V": 10.3}, "spread_in_decades": 1.1}, {"celsius": 400, "log10_per_second": {"r²SCAN+rVV10": 11.1, "CCSD(T) on a cluster": 10.4, "HSE06-D3(BJ)": 10.9, "rev-vdW-DF2": 11.2, "RPBE": 11.7, "ωB97M-V": 10.7}, "spread_in_decades": 0.8}]}, {"of": "Backwards from the path's end over the saddle. The molecule can desorb instead, so this doesn't rank gases by how readily they react.", "rates": [{"celsius": 100, "log10_per_second": {"r²SCAN+rVV10": 9.7, "CCSD(T) on a cluster": 8.9, "HSE06-D3(BJ)": 9.6, "rev-vdW-DF2": 9.6, "RPBE": 7.1, "ωB97M-V": 9.6}, "spread_in_decades": 0.8}, {"celsius": 200, "log10_per_second": {"r²SCAN+rVV10": 10.1, "CCSD(T) on a cluster": 9.4, "HSE06-D3(BJ)": 10.1, "rev-vdW-DF2": 10.0, "RPBE": 8.0, "ωB97M-V": 10.0}, "spread_in_decades": 0.7}, {"celsius": 300, "log10_per_second": {"r²SCAN+rVV10": 10.4, "CCSD(T) on a cluster": 9.8, "HSE06-D3(BJ)": 10.3, "rev-vdW-DF2": 10.3, "RPBE": 8.7, "ωB97M-V": 10.3}, "spread_in_decades": 0.6}, {"celsius": 400, "log10_per_second": {"r²SCAN+rVV10": 10.5, "CCSD(T) on a cluster": 10.1, "HSE06-D3(BJ)": 10.5, "rev-vdW-DF2": 10.5, "RPBE": 9.1, "ωB97M-V": 10.4}, "spread_in_decades": 0.4}]}]}, "states": {"about": "All of these are r²SCAN+rVV10's, unless a key names another method. An atom's number is its place in the cell, and a bonded neighbour is any atom within about 1.3 times the sum of the covalent radii, which at a saddle can be a mere contact. Energies count from the surface before the step, with any arriving gas far away. An imaginary wavenumber is from DFT's curvature along a direction that the optimiser's model gave, so its size is a lower limit. Stiff vibrations are the harmonic ones above 1300 cm⁻¹, of the atoms around the reacting bonds alone. A slab's gap and edges are those of the whole thin slab at its k-points, surface states and underside included, so they aren't the material's own. Where a molecule has no bound empty level, its LUMO is a state of its box. The dipole is the whole cell's, and is positive where its positive end is on top.", "in_order": [{"state": "the surface before the step", "is": "a minimum", "lengths_Å": {"B112–Cl113": 1.77}, "stiff_vibrations_per_cm": [1386], "bonded_neighbours_Å": {"B112": "O98 1.33, Cl114 1.75, Cl113 1.77", "Cl113": "B112 1.77"}, "bader_charges_e": {"B112": 2.25, "Cl113": -0.71}, "gap_eV": {"r²SCAN+rVV10": 6.59, "HSE06-D3(BJ)": 7.49}, "band_edges_from_the_vacuum_eV": {"r²SCAN+rVV10": {"highest_filled": -8.23, "lowest_empty": -1.64}, "HSE06-D3(BJ)": {"highest_filled": -8.93, "lowest_empty": -1.44}}, "dipole_e_Å": -0.19}, {"state": "the first arriving gas", "is": "a molecule of H₂O", "lengths_Å": {"O115–H116": 0.96}, "stiff_vibrations_per_cm": [1642, 3811, 3913], "bonded_neighbours_Å": {"O115": "H116 0.96, H117 0.96", "H116": "O115 0.96"}, "bader_charges_e": {"O115": -1.13, "H116": 0.57}, "homo_lumo_gap_eV": {"r²SCAN+rVV10": 7.22, "HSE06-D3(BJ)": 7.97}}, {"state": "the second arriving gas", "is": "a molecule of H₂O", "lengths_Å": {"O118–H119": 0.96}, "stiff_vibrations_per_cm": [1642, 3811, 3913], "bonded_neighbours_Å": {"O118": "H119 0.96, H120 0.96", "H119": "O118 0.96"}, "bader_charges_e": {"O118": -1.13, "H119": 0.57}, "homo_lumo_gap_eV": {"r²SCAN+rVV10": 7.22, "HSE06-D3(BJ)": 7.97}}, {"state": "the adsorbed complex", "is": "a minimum off the path, the lowest that was found with the gas whole, which may lie at another site", "energy_eV": -1.75, "lengths_Å": {"H116–O118": 1.45, "O118–H119": 0.97, "O115–H116": 1.05, "O115–B112": 1.52, "H119–O87": 1.87}, "stiff_vibrations_per_cm": [1624, 1666, 2318, 3439, 3582, 3794], "bonded_neighbours_Å": {"O87": "Si63 1.63, Si83 1.63", "B112": "O98 1.39, O115 1.52, Cl114 1.85, Cl113 1.91", "O115": "H117 0.98, H116 1.05, B112 1.52", "H116": "O115 1.05", "O118": "H120 0.97, H119 0.97", "H119": "O118 0.97"}, "bader_charges_e": {"O87": -1.67, "B112": 2.29, "O115": -1.38, "H116": 0.68, "O118": -1.18, "H119": 0.63, "sum over the atoms from the gas": 0.02}, "gap_eV": {"r²SCAN+rVV10": 5.93, "HSE06-D3(BJ)": 6.75}, "dipole_e_Å": -0.14}, {"state": "the path's start", "is": "a minimum", "energy_eV": -1.61, "lengths_Å": {"H116–O118": 1.3, "H119–Cl113": 2.57, "B112–O115": 1.53, "O118–H119": 0.97, "O115–H116": 1.13, "B112–Cl113": 1.88}}, {"state": "the saddle", "is": "a saddle", "energy_eV": -1.47, "lengths_Å": {"H116–O118": 0.98, "H119–Cl113": 1.78, "B112–O115": 1.4, "O118–H119": 1.07, "O115–H116": 1.91, "B112–Cl113": 2.3}, "angles_deg": {"H119–O118–H116": 101, "O115–H116–O118": 134, "O118–H119–Cl113": 162, "B112–Cl113–H119": 90, "H116–O115–B112": 119, "Cl113–B112–O115": 101}, "imaginary_wavenumber_per_cm": 107, "stiff_vibrations_per_cm": [1345, 1553, 1639, 2186, 2950, 3472, 3830], "bonded_neighbours_Å": {"B112": "O98 1.37, O115 1.40, Cl114 1.84, Cl113 2.30", "Cl113": "B112 2.30", "O115": "H117 0.96, B112 1.40", "H116": "O118 0.98", "O118": "H116 0.98, H120 1.01, H119 1.07", "H119": "O118 1.07"}, "bader_charges_e": {"B112": 2.29, "Cl113": -0.66, "O115": -1.41, "H116": 0.66, "O118": -1.22, "H119": 0.62}, "gap_eV": {"r²SCAN+rVV10": 5.95, "HSE06-D3(BJ)": 6.75}, "dipole_e_Å": 0.04}, {"state": "the path's end", "is": "a minimum", "energy_eV": -1.57, "lengths_Å": {"H116–O118": 0.97, "H119–Cl113": 1.46, "B112–O115": 1.36, "O118–H119": 1.32, "O115–H116": 2.23, "B112–Cl113": 3.14}, "stiff_vibrations_per_cm": [1474, 1632, 3404, 3751, 3837], "bonded_neighbours_Å": {"B112": "O98 1.34, O115 1.36, Cl114 1.80", "Cl113": "H119 1.46", "O115": "H117 0.96, B112 1.36", "H116": "O118 0.97", "O118": "H116 0.97, H120 0.98", "H119": "Cl113 1.46"}, "bader_charges_e": {"B112": 2.35, "Cl113": -0.61, "O115": -1.41, "H116": 0.62, "O118": -1.18, "H119": 0.52}, "gap_eV": {"r²SCAN+rVV10": 5.96, "HSE06-D3(BJ)": 6.78}, "dipole_e_Å": 0.01}, {"state": "the surface after the step", "is": "a minimum", "lengths_Å": {"B112–O115": 1.36}, "stiff_vibrations_per_cm": [1464, 3834], "bonded_neighbours_Å": {"B112": "O98 1.34, O115 1.36, Cl114 1.78", "O115": "H117 0.96, B112 1.36"}, "bader_charges_e": {"B112": 2.35, "O115": -1.4}, "gap_eV": {"r²SCAN+rVV10": 6.64, "HSE06-D3(BJ)": 7.69}, "band_edges_from_the_vacuum_eV": {"r²SCAN+rVV10": {"highest_filled": -8.01, "lowest_empty": -1.38}, "HSE06-D3(BJ)": {"highest_filled": -8.92, "lowest_empty": -1.23}}, "dipole_e_Å": 0.08}, {"state": "the first leaving gas", "is": "a molecule of HCl", "lengths_Å": {"H119–Cl113": 1.28}, "stiff_vibrations_per_cm": [2971], "bonded_neighbours_Å": {"Cl113": "H119 1.28", "H119": "Cl113 1.28"}, "bader_charges_e": {"Cl113": -0.29, "H119": 0.29}, "homo_lumo_gap_eV": {"r²SCAN+rVV10": 7.77, "HSE06-D3(BJ)": 8.29}}, {"state": "the second leaving gas", "is": "a molecule of H₂O", "lengths_Å": {"H116–O118": 0.96}, "stiff_vibrations_per_cm": [1642, 3809, 3912], "bonded_neighbours_Å": {"H116": "O118 0.96", "O118": "H120 0.96, H116 0.96"}, "bader_charges_e": {"H116": 0.57, "O118": -1.13}, "homo_lumo_gap_eV": {"r²SCAN+rVV10": 7.22, "HSE06-D3(BJ)": 7.97}}]}, "structures": {"about": "Positions in Å of the reacting groups and the atoms that hold them, with the vacuum along +z. The slab is periodic in its plane, so two bonded atoms may be printed a cell apart. The minima and saddles are r²SCAN+rVV10's.", "the path's start": "O98 1.29 11.30 13.75; B112 0.90 10.84 15.02; Cl113 -0.40 11.98 15.78; Cl114 2.38 10.68 16.15; O115 0.25 9.46 14.93; H116 -0.79 9.32 15.33; H117 0.84 8.75 15.22; O118 -1.97 9.23 15.86; H119 -2.18 10.15 16.09; H120 -2.71 8.92 15.28", "the saddle": "O98 1.30 11.30 13.75; B112 1.11 10.96 15.06; Cl113 -0.93 11.92 15.54; Cl114 2.21 11.87 16.22; O115 0.85 9.62 15.37; H116 -0.94 8.96 15.24; H117 1.10 9.41 16.28; O118 -1.81 9.25 15.59; H119 -1.69 10.31 15.57; H120 -2.60 8.93 15.05", "the path's end": "O98 1.41 11.28 13.78; B112 1.47 10.91 15.07; Cl113 -1.38 12.02 15.77; Cl114 2.29 12.03 16.21; O115 1.03 9.70 15.49; H116 -1.06 8.97 15.20; H117 1.15 9.55 16.43; O118 -1.84 9.27 15.69; H119 -1.71 10.59 15.70; H120 -2.64 8.97 15.20"}, "run_times": ["search for the lowest product with the learned potential PET-MAD and D3(BJ), 2 runs (116 to 120 atoms): 286 to 556 s each on 16 vCPUs (AMD EPYC, Intel Xeon).", "first guesses at the step's saddles with the learned potential PET-MAD and D3(BJ), 2 runs (116 to 120 atoms): 311 to 417 s each on 16 vCPUs (AMD EPYC).", "relaxations with a learned potential, and not DFT, 3 runs (114 to 120 atoms): 32 to 55 s each on one shared H100.", "checks of the proposed structures with the learned potential PET-MAD and D3(BJ), 3 runs (116 to 120 atoms): 36 to 461 s each on 8 vCPUs (AMD EPYC, Intel Xeon).", "r²SCAN+rVV10 relaxation in our DFT code, with the learned potential PET-MAD choosing the steps, 17 runs (112 to 120 atoms): 25 to 315 s each on 16 vCPUs (AMD EPYC, Intel Xeon).", "r²SCAN+rVV10 single point in our DFT code, with a search for lower electronic states, 20 runs (112 to 120 atoms): 36 to 195 s each on 16 vCPUs (AMD EPYC, AMD EPYC 9755, Intel Xeon, Intel Xeon 6975P-C).", "r²SCAN+rVV10 relaxation of a molecule in our DFT code, with the learned potential PET-MAD choosing the steps, 4 runs (2 to 4 atoms): 12 to 18 s each on 8 vCPUs (AMD EPYC).", "r²SCAN+rVV10 single point of a molecule in our DFT code, with a search for lower electronic states, 4 runs (2 to 4 atoms): 15 to 28 s each on 8 vCPUs (AMD EPYC).", "search for the step's paths with the learned potential PET-MAD and D3(BJ) (120 atoms): 4,337 s on 16 vCPUs (AMD EPYC).", "searches for saddles and their ends with a learned potential, and not DFT, 3 runs (120 atoms): 33 to 304 s each on one shared H100.", "turning groups about their bonds, with no energies: 2 s on 4 vCPUs (Intel Xeon).", "r²SCAN+rVV10 search for saddles and their ends in our DFT code, with the learned potential PET-MAD choosing the steps (120 atoms): 1,080 s on 16 vCPUs (AMD EPYC).", "rev-vdW-DF2 single point in our DFT code, with a search for lower electronic states, 2 runs (114 to 115 atoms): 45 s each on 16 vCPUs (AMD EPYC).", "RPBE single point in our DFT code, with a search for lower electronic states, 2 runs (114 to 115 atoms): 34 s each on 16 vCPUs (AMD EPYC).", "HSE06-D3(BJ) single point in our DFT code, with a search for lower electronic states (115 atoms): 364 s on 16 vCPUs (AMD EPYC).", "ωB97M-V single point in our DFT code, with a search for lower electronic states (115 atoms): 1,202 s on 16 vCPUs (Intel Xeon).", "rev-vdW-DF2 single point of a molecule in our DFT code, with a search for lower electronic states, 3 runs (2 to 3 atoms): 9 to 11 s each on 8 vCPUs (AMD EPYC).", "RPBE single point of a molecule in our DFT code, with a search for lower electronic states, 3 runs (2 to 3 atoms): 5 to 10 s each on 8 vCPUs (AMD EPYC).", "HSE06-D3(BJ) single point of a molecule in our DFT code, with a search for lower electronic states, 3 runs (2 to 3 atoms): 12 to 14 s each on 8 vCPUs (AMD EPYC).", "ωB97M-V single point of a molecule in our DFT code, with a search for lower electronic states, 3 runs (2 to 3 atoms): 21 to 34 s each on 8 vCPUs (AMD EPYC).", "HSE06-D3(BJ) single point in our DFT code, with a search for lower electronic states (114 atoms): 15 s on one H200.", "ωB97M-V single point in our DFT code, with a search for lower electronic states (114 atoms): 30 s on one H200.", "rev-vdW-DF2 single points on 4 structures in our DFT code, with a search for lower electronic states (120 atoms): 152 s on 16 vCPUs (AMD EPYC).", "RPBE single points on 4 structures in our DFT code, with a search for lower electronic states (120 atoms): 132 s on 16 vCPUs (AMD EPYC).", "HSE06-D3(BJ) single points on 4 structures in our DFT code, with a search for lower electronic states (120 atoms): 686 s on 16 vCPUs (AMD EPYC).", "ωB97M-V single points on 4 structures in our DFT code, with a search for lower electronic states (120 atoms): 2,823 s on 16 vCPUs (Intel Xeon).", "r²SCAN+rVV10 force constants by finite differences in our DFT code, 5 runs (114 to 120 atoms): 184 to 983 s each on 16 vCPUs (AMD EPYC, Intel Xeon).", "r²SCAN+rVV10 force constants by finite differences in our DFT code, 3 runs (2 to 3 atoms): 21 to 35 s each on 8 vCPUs (AMD EPYC).", "single points of a molecule or a capped cluster in HSE06-D3(BJ), ωB97M-V, r²SCAN+rVV10, in a triple-zeta basis, in our DFT code, 8 runs (2 to 11 atoms): 4 to 22 s each on 8 vCPUs (AMD EPYC, Intel Xeon).", "CCSD(T) of a molecule or a capped cluster in a triple-zeta basis, with MP2 in a quadruple-zeta one, in our DFT code, 5 runs (2 to 6 atoms): 4 to 31 s each on 8 vCPUs (AMD EPYC, Intel Xeon).", "CCSD(T) of a molecule or a capped cluster in a triple-zeta basis, with MP2 in a quadruple-zeta one, in our DFT code, 3 runs (11 atoms): 29 to 88 s each on 16 vCPUs (Intel Xeon, Intel Xeon 6975P-C)."]}